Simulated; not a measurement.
{"formula": "Lu2O3", "space_group": "Ia-3", "property": "the elastic constants, and the bulk, shear and Young's moduli, in a hybrid", "method": {"name": "small strains in a hybrid, starting from the crystal as relaxed in r²SCAN0", "program": "dft", "run_in": "r²SCAN0", "as_run": ["The DFT code strained the relaxed crystal in r²SCAN0. Its stresses are corrected for a coarse k-mesh by runs of r²SCAN."], "in_general": "The crystal is strained slightly along each independent direction, in the hybrid that relaxed it and its own magnetic order. Each cell's atoms are relaxed on a coarse k-mesh, and r²SCAN's change of stress on a fine one corrects for that, except in a magnetic or correlated insulator, or where a strain nearly closes r²SCAN's gap. The moduli are Hill's means at 0 K. The DFT code relaxes the crystal and each strained cell's atoms, and gives the stresses. Our own scripts combine them and fit the constants."}, "notes": ["The DFT code strained the relaxed crystal in r²SCAN0. Its stresses are corrected for a coarse k-mesh by runs of r²SCAN."], "structure": {"cell": {"a": 10.349}, "sites": [["Lu", "8a", 0, 0, 0], ["Lu", "24d", 0.2833, 0, 0.25], ["O", "48e", 0.0975, 0.1414, 0.6301]], "relaxed_in": "r²SCAN0", "starting_structure": "a published one from the Crystallography Open Database, whose coordinates are uncertain"}, "values": {"bulk_modulus_in_GPa": 169, "shear_modulus_in_GPa": 78, "Young's_modulus_in_GPa": 204}, "notes_on_the_results": {"notes": ["Elastic constants in GPa (atoms relaxed under strains of about 1%): C₁₁ = 257, C₁₂ = 125, C₄₄ = 87.7.", "A polycrystal, by Hill's mean: bulk modulus 169 GPa, shear modulus 78.3 GPa, Young's modulus 204 GPa, Poisson's ratio 0.30.", "Held at r²SCAN0's lattice and not its own, and with its atoms relaxed, r²SCAN gives a bulk modulus of 165 GPa and a shear modulus of 74.8 GPa."]}, "run_times": {"this_calculation": ["r²SCAN relaxation in a fixed cell for the elastic constants, 3 runs (40 atoms, 32 k-points, 4 steps): 16 to 40 s each on 16 vCPUs, summing to 90 s.", "r²SCAN0 relaxation in a fixed cell for the elastic constants, 2 runs (40 atoms, 2×2×2 k-mesh, 3 steps): 47 to 52 s each on 16 vCPUs (AMD EPYC).", "r²SCAN single point for the elastic constants, 2 runs (40 atoms, 2×2×2 k-mesh): 20 to 21 s each on 4 vCPUs (AMD EPYC).", "r²SCAN single point for the elastic constants, 2 runs (40 atoms, 32 k-points): 19 to 25 s each on 16 vCPUs.", "Together these used 65 vCPU-minutes."]}}